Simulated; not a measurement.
{"reaction": "[Co(C₆H₅N₃)(H₂O)₅]³⁺ ⇌ [Co(C₆H₅N₃)(OH)(H₂O)₄]²⁺ + H⁺", "what": "Loss of a proton from Co(III) with 1 × benzotriazole, at a net charge of +3", "ligand": {"name": "benzotriazole", "as_a_neutral_molecule": "C₆H₅N₃", "SMILES_without_its_movable_protons,_and_with_its_donors_numbered": "c12ccccc1[n-:1][n:2][n:3]2"}, "about": "An equilibrium in water at 25 °C and infinite dilution, of the sort that decides what wet etches, cleans and polishes dissolve and keep in solution. A complex here has one central atom, and is given in its lowest form found, with whatever number of bound waters that has. Ions and ligands are crossed to fill series, so many of these species would really precipitate, polymerise or react further, or form too slowly to be seen, and none of that is considered.", "series": ["Loss of a proton from M(III) with 1 × benzotriazole, at a net charge of +3", "Loss of a proton from Co(III) with 1 × L, at a net charge of +3", "Loss of a proton from Co(III) with n × benzotriazole, at a net charge of +3", "Loss of a proton from Co(III) with 1 × benzotriazole, at a net charge of q"], "method": {"solvent": "There are two models of the water, both inside a continuum. The fuller one gives each solute 12 explicit outer waters, beyond any that are bound to its centre. The other has no outer waters. The continuum has no hydrogen bonds, and hydrates small or highly charged ions too weakly, so without outer waters a reaction that neutralises charge is often too favourable by many powers of ten.", "structures": "The learned potential OrbMol-v2, with a cheap continuum and corrections from DFT, searched the number of bound waters, the donors, the protons' places, the shape and the conformation. The lowest forms were then relaxed in B3LYP-D4 by PySCF, in C-PCM water with SMD's radii, with def2-SVP on H to F, def2-TZVP on heavier atoms (less the main groups' f functions), and diffuse functions on N, chalcogens and halogens. They were ranked by their free energy in ωB97M-V, the main method, less 8 kJ/mol for each bound water, which is our estimate of its gain from outer waters. The lowest was given outer waters, as were any close second and any likely form with one or two more bound waters, which may last only among outer ones. The lowest of those was then taken, by that method and the potential's vibrations, or by DFT's own where those were in doubt. It's used in every method. The model with no outer waters uses the form from which that cluster was begun, which needn't be its own lowest. Except under its clusters, a species is described below as it is with no outer waters.", "outer_waters": "The learned potential searched about 250 arrangements of the outer waters on that form, and B3LYP-D4 relaxed the whole of the likeliest cluster in which the solute keeps its protons and ligands. Its vibrations are from one-sided differences of DFT's forces, less the potential's estimate of their anharmonic error. A solute X has the chemical potential of X(H₂O)₁₂, less that of (H₂O)₁₂ at a twelfth of the liquid's concentration. One minimum so stands for the liquid's many arrangements. Bound waters may come off as it relaxes, which leaves more than 12 outer ones, and those further ones are subtracted at water's own chemical potential. The solute's conformation isn't searched again among the waters, so it may keep an inner hydrogen bond that they would really open. A free ligand, or an ion with only water's ligands, usually has the mean of two or three independent searches. Any CCSD(T) value with outer waters is ωB97M-V's, plus what CCSD(T) changes in the reaction without them, in which each proton is for this counted as H₃O⁺ less H₂O. There is none if a species has another form among the waters.", "free_energies": "All methods share the terms for nuclear motion: a rigid rotor with B3LYP-D4's unscaled harmonic vibrations, from differences of its forces, with Grimme's free-rotor entropy for modes under about 100 cm⁻¹. Small imaginary wavenumbers, which waters' nearly free turns often give, count as real. The terms include the spin's multiplicity and the symmetry number, which for a complex and its clusters is that of its donors on the nearest ideal polyhedron, halved if it's chiral and its ligand isn't. A linear complex has the whole molecule's, if that is larger. Other forms, conformers and orbital degeneracy aren't counted. Solutes are at 1 mol/L, and water is the pure liquid.", "stand_ins": "So it searched again, with a closed-shell element standing in for the centre, for the forms of [Co(C₆H₅N₃)(H₂O)₅]³⁺, and for the forms of [Co(C₆H₅N₃)(OH)(H₂O)₄]²⁺. DFT relaxed both results with the real element, and the second was taken if it was clearly lower or a new form.", "energies": "Final energies are single points by PySCF, in the def2-TZVPD basis with density fitting, in SMD's continuum of water at 25 °C, with SMD18's radii for Br and I and at least 2 Å for each metal. Elements past Kr have def2's scalar-relativistic core potentials, and there is no other relativity, no spin–orbit coupling and no counterpoise correction. The second continuum is C-PCM, with 1.2 times the van der Waals radii (1.32 Å for H, and at least 2.4 Å for metals) and no surface tensions. The values in a vacuum are on the same structures. There most ions with two or more negative charges don't bind their last electrons, which only the basis holds in.", "water": "With outer waters, a water molecule's chemical potential is the step from (H₂O)₁₂ to (H₂O)₁₃, by the means of about 16 searches of each. Without them, it's that of one molecule in the continuum, at 55.34 mol/L.", "protons": "With outer waters, the proton's chemical potential is calculated, as the step from (H₂O)₁₂ to H⁺(H₂O)₁₂. Without them it isn't calculated: its hydration free energy is −1112.5 kJ/mol, which Tissandier and colleagues derived from measurements (as given by Kelly, Cramer and Truhlar, J. Phys. Chem. B 111, 408).", "properties": "Charges, spins and Wiberg's bond orders are of ωB97M-V's orbitals in SMD, in intrinsic atomic orbitals that are built on the free atoms' Hartree–Fock orbitals. The frontier levels are that calculation's too, where the lowest empty one is often a diffuse state, and the dipole is about the centre of mass.", "tests": "Of 464 species that were searched again with twice the starts, 13 came out over 14 kJ/mol lower with outer waters, which is 2.5 powers of ten in a constant, and 13 as much higher. The largest fall was 25 kJ/mol. Of 925 searches of outer waters on ions that had several, 1 ended over 25 kJ/mol above their middle one, or the lower of two. Such a stray is left out, but wouldn't be noticed in a complex with a ligand, which nearly always has only one. In 189 reactions with no outer waters, ωB97M-V/def2-QZVPPD was 2.9 kJ/mol from the main method on average (4.2% of their free energies' mean size). In 189 reactions with no outer waters, ωB97M-V by Psi4 was 0.9 kJ/mol from the main method on average (1.3% of their free energies' mean size).", "runs": "The runs below include those on rival forms, whose warnings needn't apply to the forms that are used."}, "results": [{"model": "with 12 outer waters", "equation": "[Co(C₆H₅N₃)(H₂O)₅]³⁺ ⇌ [Co(C₆H₅N₃)(OH)(H₂O)₄]²⁺ + H⁺", "known_error": "Against 183 pKa values of complexes and oxoacids that were measured, or follow from measured constants, ωB97M-V's values with 12 outer waters were 1.6 powers of ten off on average (26% of their mean size), with a mean error of −0.3. The other methods' average misses were: PBE0-D3(BJ) 2.2, r²SCAN-D4 2.6, CCSD(T) 2.1 (on 81). Between like-charged cases that differ only in the ion or the ligand, the 1548 changes were off by 55% of their measured mean size, and 90% of the 1221 of a power of ten or more had the right sign. Within one oxidation state, the 563 changes were off by 80% of their measured mean size, and 85% of the 362 of a power of ten or more had the right sign. The check of ωB97M-V, whose marks were 2 powers of ten, 50% and 85%, was missed. For the 15 with this case's charges, the mean error was −0.6, with a standard deviation of 1.4. Too few have this ion or this ligand to give an error for those.", "scatter": "Independent searches of one solute's outer waters scatter by about 6 kJ/mol, which here is a standard deviation of about 1.4 in the value.", "pKa": {"ωB97M-V": 0.6, "PBE0-D3(BJ)": 0.6, "r²SCAN-D4": -0.7}, "agreement": "The 3 methods differ in sign, and span 1.3. They share the structures and the model of the water, whose errors aren't in that spread."}, {"model": "with no outer waters", "equation": "[Co(C₆H₅N₃)(H₂O)₅]³⁺ ⇌ [Co(C₆H₅N₃)(OH)(H₂O)₄]²⁺ + H⁺", "known_error": "Against 184 pKa values of complexes and oxoacids that were measured, or follow from measured constants, ωB97M-V's values with no outer waters were 3.7 powers of ten off on average (61% of their mean size), with a mean error of −1.6. The other methods' average misses were: PBE0-D3(BJ) 3.7, r²SCAN-D4 3.6, LC-ωPBE-D3(BJ) 3.8, CCSD(T) 4.3 (on 98). Between like-charged cases that differ only in the ion or the ligand, the 1583 changes were off by 91% of their measured mean size, and 87% of the 1256 of a power of ten or more had the right sign. Within one oxidation state, the 564 changes were off by 118% of their measured mean size, and 85% of the 363 of a power of ten or more had the right sign. The check of ωB97M-V, whose marks were 2 powers of ten, 50% and 85%, was missed. For the 15 with this case's charges, the mean error was −6.8, with a standard deviation of 3.8. Too few have this ion or this ligand to give an error for those.", "pKa": {"ωB97M-V": -4.8, "PBE0-D3(BJ)": -2.3, "r²SCAN-D4": -4.1, "LC-ωPBE-D3(BJ)": -2.2}, "agreement": "The 4 methods agree in sign, and span 2.6, or 54% of ωB97M-V's value. They share the structures and the model of the water, whose errors aren't in that spread.", "in_another_continuum": {"ωB97M-V in C-PCM": -10.9}}], "free_energy's_parts_kJ_per_mol": {"ωB97M-V energy in a vacuum": 211.1, "ωB97M-V SMD solvation": 922.6, "the protons' cited hydration": -1112.5, "B3LYP-D4 nuclear motion, with spin and symmetry": -48.7, "total with no outer waters": -27.6, "ωB97M-V change to the model with outer waters": 30.8, "total with 12 outer waters": 3.3}, "species": [{"species": "[Co(C₆H₅N₃)(H₂O)₅]³⁺", "spin": "singlet", "spins_tried": ["singlet", "quintet"], "coordination_number": 6, "shape": "octahedral", "opposite_each_other": ["H₂O and H₂O", "H₂O and H₂O", "H₂O and ring N (like atom 1) of C₆H₅N₃"], "bonds_to_the_centre": [{"donor": "ring N (like atom 1) of C₆H₅N₃", "B3LYP-D4_lengths_Å": [1.903], "ωB97M-V_bond_orders": [0.47]}, {"donor": "H₂O", "B3LYP-D4_lengths_Å": [1.916, 1.916, 1.917, 1.918, 1.943], "ωB97M-V_bond_orders": [0.36, 0.36, 0.36, 0.36, 0.31]}], "ωB97M-V_charges_e": {"Co": 1.49, "C₆H₅N₃": 0.35, "H₂O, on average": 0.23}, "the_ligands'_movable_protons_are_on": {"ring N (like atom 1)": 1}, "most_positive_proton": {"on": "O", "ωB97M-V_charge_e": 0.46, "B3LYP-D4_bond_length_Å": 0.976}, "ωB97M-V_levels_eV": {"highest filled": -9.592, "lowest empty": -1.526}, "ωB97M-V_dipole_D": 18.45, "ωB97M-V_SMD_solvation_energy_kJ_per_mol": -1781.1, "B3LYP-D4_zero_point_energy_kJ_per_mol": 631.3, "symmetry_number": 4, "searched": {"relaxations by the learned potential": 660, "constitutions ranked by DFT": 33, "forms that DFT began to relax": 27}, "other_forms": [{"form": "[Co(C₆H₅N₃)(H₂O)₅]³⁺", "spin": "quintet", "shape": "octahedral", "donors": {"ring N (like atom 1) of C₆H₅N₃": 1, "H₂O": 5}, "the_ligands'_movable_protons_are_on": {"ring N (like atom 2)": 1}, "free_energy_above_it_with_no_outer_waters_kJ_per_mol": {"ωB97M-V": 6.6, "PBE0-D3(BJ)": -11.1, "r²SCAN-D4": 48.2, "LC-ωPBE-D3(BJ)": 16.5}}, {"form": "[Co(C₆H₅N₃)(H₂O)₅]³⁺", "spin": "singlet", "shape": "octahedral", "donors": {"ring N (like atom 1) of C₆H₅N₃": 1, "H₂O": 5}, "the_ligands'_movable_protons_are_on": {"ring N (like atom 1)": 1}, "free_energy_above_it_with_no_outer_waters_kJ_per_mol": {"ωB97M-V": 7.5, "PBE0-D3(BJ)": 6.9, "r²SCAN-D4": 7.3, "LC-ωPBE-D3(BJ)": 7.3}}], "B3LYP-D4_harmonic_wavenumbers_cm⁻¹": "80i 46i 36 62 83 99 142 161 176 178 199 213 222 226 232 248 279 281 335 345 436 447 449 461 472 510 516 559 579 627 647 650 655 676 692 710 721 774 793 802 814 832 852 875 884 900 919 993 1018 1038 1068 1136 1152 1210 1271 1320 1331 1382 1432 1433 1483 1548 1584 1589 1593 1597 1605 1645 1676 3200 3210 3227 3254 3554 3656 3663 3678 3684 3692 3732 3735 3750 3755 3761", "B3LYP-D4_atoms_Å": "Co 0.000 0.000 0.000; C -1.365 -3.148 2.246; C -1.317 -4.456 2.753; C -0.243 -5.224 2.337; C 0.749 -4.716 1.452; C 0.703 -3.426 0.951; C -0.385 -2.636 1.367; N -0.779 -1.343 1.100; N -1.880 -1.054 1.729; N -2.241 -2.113 2.414; H -2.083 -4.833 3.431; H -0.149 -6.251 2.697; H 1.573 -5.370 1.159; H 1.463 -3.042 0.276; O 0.723 1.423 -1.108; O -1.713 0.371 -0.773; O 1.725 -0.424 0.719; O -0.229 1.283 1.406; O 0.273 -1.309 -1.375; H -3.091 -2.079 2.981; H 0.863 1.174 -2.040; H 1.572 1.788 -0.796; H -1.773 1.285 -1.113; H -2.463 0.261 -0.157; H 2.460 -0.308 0.088; H 1.939 0.132 1.493; H -1.020 1.128 1.959; H -0.304 2.200 1.079; H -0.376 -1.217 -2.098; H 1.155 -1.283 -1.791", "forms_compared_with_outer_waters": {"about": "Each is from its own search, and as DFT left it. Their free energies are by ωB97M-V and the learned potential's vibrations, and are unsure by about 10 kJ/mol. ", "forms": [{"form": "[Co(C₆H₅N₃)(H₂O)₅]³⁺", "spin": "singlet", "shape": "octahedral", "donors": {"ring N (like atom 1) of C₆H₅N₃": 1, "H₂O": 5}, "the_ligands'_movable_protons_are_on": {"ring N (like atom 1)": 1}, "free_energy_kJ_per_mol": 0}, {"form": "[Co(C₆H₅N₃)(H₂O)₅]³⁺", "spin": "quintet", "shape": "octahedral", "donors": {"ring N (like atom 1) of C₆H₅N₃": 1, "H₂O": 5}, "the_ligands'_movable_protons_are_on": {"ring N (like atom 2)": 1}, "free_energy_kJ_per_mol": 52}]}, "its_clusters_with_outer_waters": [{"hydrogen_bonds_given_to_the_outer_waters": 10, "hydrogen_bonds_taken_from_them": 2, "ωB97M-V_charge_on_them_e": 0.89, "B3LYP-D4_bonds_to_the_centre_Å": {"ring N (like atom 1) of C₆H₅N₃": [1.923], "H₂O": [1.91, 1.916, 1.926, 1.932, 1.938]}, "ωB97M-V_chemical_potential_less_that_with_no_outer_waters_kJ_per_mol": -86.9}], "the_first_cluster's_B3LYP-D4_atoms_Å": "Co 0.000 0.000 0.000; C -1.363 -2.855 2.644; C -1.303 -4.083 3.325; C -0.219 -4.890 3.024; C 0.772 -4.494 2.084; C 0.711 -3.286 1.410; C -0.391 -2.459 1.700; N -0.793 -1.220 1.257; N -1.888 -0.858 1.861; N -2.245 -1.814 2.687; H -2.066 -4.371 4.049; H -0.116 -5.856 3.522; H 1.611 -5.167 1.892; H 1.481 -2.991 0.702; O 0.874 1.189 -1.257; O -1.711 0.195 -0.826; O 1.670 -0.175 0.944; O -0.490 1.448 1.181; O 0.426 -1.472 -1.151; H -3.115 -1.700 3.267; H 0.452 1.284 -2.160; H 1.114 2.109 -0.945; H -1.860 1.023 -1.368; H -2.075 -0.577 -1.336; H 2.319 -0.724 0.431; H 2.124 0.701 1.125; H -1.314 1.176 1.630; H -0.719 2.329 0.689; H 0.132 -1.356 -2.108; H 1.403 -1.654 -1.167; O -1.004 3.643 -0.010; H -1.409 3.352 -0.860; H -0.080 3.886 -0.232; O -0.127 1.356 -3.713; H 0.483 1.664 -4.400; H -0.260 0.382 -3.855; O 1.724 3.571 -0.438; H 2.271 3.198 0.298; H 2.343 3.984 -1.060; O -2.819 -1.799 -2.246; H -3.732 -1.611 -2.514; H -2.851 -2.668 -1.813; O -0.478 -1.291 -3.609; H -1.395 -1.556 -3.380; H -0.127 -1.963 -4.246; O 2.847 2.135 1.562; H 2.326 2.347 2.380; H 3.779 2.097 1.824; O 0.498 -3.145 -5.350; H 0.749 -2.777 -6.213; H 1.305 -3.575 -5.025; O -4.507 -1.547 4.211; H -5.316 -1.410 3.691; H -4.477 -0.794 4.822; O -2.095 2.420 -2.231; H -2.967 2.581 -2.622; H -1.482 2.201 -2.972; O 3.063 -1.622 -0.821; H 3.691 -2.356 -0.752; H 3.452 -0.930 -1.415; O 3.527 0.611 -2.224; H 3.495 0.556 -3.191; H 2.617 0.854 -1.953; O 0.978 2.426 3.469; H 0.674 3.324 3.675; H 0.365 2.104 2.777"}, {"species": "[Co(C₆H₅N₃)(OH)(H₂O)₄]²⁺", "spin": "singlet", "spins_tried": ["singlet", "quintet"], "coordination_number": 6, "shape": "octahedral", "opposite_each_other": ["H₂O and H₂O", "H₂O and OH", "H₂O and ring N (like atom 1) of C₆H₅N₃"], "bonds_to_the_centre": [{"donor": "ring N (like atom 1) of C₆H₅N₃", "B3LYP-D4_lengths_Å": [1.912], "ωB97M-V_bond_orders": [0.43]}, {"donor": "OH", "B3LYP-D4_lengths_Å": [1.835], "ωB97M-V_bond_orders": [0.61]}, {"donor": "H₂O", "B3LYP-D4_lengths_Å": [1.929, 1.934, 1.959, 1.984], "ωB97M-V_bond_orders": [0.34, 0.33, 0.29, 0.24]}], "ωB97M-V_charges_e": {"Co": 1.45, "C₆H₅N₃": 0.31, "H₂O, on average": 0.19, "OH": -0.53}, "the_ligands'_movable_protons_are_on": {"ring N (like atom 1)": 1}, "most_positive_proton": {"on": "O", "ωB97M-V_charge_e": 0.45, "B3LYP-D4_bond_length_Å": 0.974}, "ωB97M-V_levels_eV": {"highest filled": -9.452, "lowest empty": -0.611}, "ωB97M-V_dipole_D": 13.36, "ωB97M-V_SMD_solvation_energy_kJ_per_mol": -858.6, "B3LYP-D4_zero_point_energy_kJ_per_mol": 599.6, "symmetry_number": 1, "searched": {"relaxations by the learned potential": 1100, "constitutions ranked by DFT": 74, "forms that DFT began to relax": 39}, "other_forms": [{"form": "[Co(C₆H₄N₃)(H₂O)₅]²⁺", "spin": "quintet", "shape": "octahedral", "donors": {"ring N (like atom 2) of C₆H₄N₃": 1, "H₂O": 5}, "free_energy_above_it_with_no_outer_waters_kJ_per_mol": {"ωB97M-V": -21.8, "PBE0-D3(BJ)": -37.9, "r²SCAN-D4": 36.1, "LC-ωPBE-D3(BJ)": -4.0}}, {"form": "[Co(C₆H₅N₃)(OH)(H₂O)₄]²⁺", "spin": "singlet", "shape": "octahedral", "donors": {"ring N (like atom 1) of C₆H₅N₃": 1, "H₂O": 4, "OH": 1}, "the_ligands'_movable_protons_are_on": {"ring N (like atom 1)": 1}, "free_energy_above_it_with_no_outer_waters_kJ_per_mol": {"ωB97M-V": 0.2, "PBE0-D3(BJ)": 0.1, "r²SCAN-D4": 0.2, "LC-ωPBE-D3(BJ)": -0.2}}, {"form": "[Co(C₆H₅N₃)(OH)(H₂O)₄]²⁺", "spin": "singlet", "shape": "octahedral", "donors": {"ring N (like atom 2) of C₆H₅N₃": 1, "H₂O": 4, "OH": 1}, "the_ligands'_movable_protons_are_on": {"ring N (like atom 1)": 1}, "free_energy_above_it_with_no_outer_waters_kJ_per_mol": {"ωB97M-V": 2.7, "PBE0-D3(BJ)": -0.3, "r²SCAN-D4": -0.4, "LC-ωPBE-D3(BJ)": 2.1}}], "B3LYP-D4_harmonic_wavenumbers_cm⁻¹": "53 70 102 154 172 179 200 204 210 218 222 225 228 246 261 268 305 315 330 346 409 423 442 451 462 491 559 581 603 615 618 654 657 662 681 705 762 775 790 796 801 808 841 887 918 984 992 1021 1037 1066 1136 1151 1205 1270 1315 1329 1378 1430 1432 1484 1545 1584 1586 1591 1604 1645 1678 3198 3208 3225 3246 3563 3692 3694 3695 3700 3767 3768 3769 3774 3785", "B3LYP-D4_atoms_Å": "Co 0.000 0.000 0.000; C 3.242 -2.391 -0.852; C 4.602 -2.738 -0.828; C 5.444 -1.832 -0.203; C 4.958 -0.628 0.376; C 3.616 -0.286 0.350; C 2.749 -1.197 -0.283; N 1.389 -1.213 -0.504; N 1.043 -2.294 -1.138; N 2.129 -3.005 -1.353; H 4.963 -3.665 -1.274; H 6.514 -2.046 -0.152; H 5.670 0.047 0.855; H 3.247 0.639 0.789; O -0.622 0.036 -1.826; O -1.179 -1.535 0.435; O 0.648 -0.049 1.822; O 1.014 1.501 -0.292; O -1.433 1.205 0.574; H 2.055 -3.900 -1.840; H -0.604 0.946 -2.175; H -1.540 -0.275 -1.929; H -1.002 -2.315 -0.123; H -2.132 -1.356 0.351; H 1.210 0.734 1.973; H -0.081 0.017 2.465; H 1.588 1.373 -1.063; H -2.265 1.093 0.080; H -1.138 2.116 0.389", "forms_compared_with_outer_waters": {"about": "Each is from its own search, and as DFT left it. Their free energies are by ωB97M-V and B3LYP-D4's vibrations, since the learned potential's were in doubt here.", "forms": [{"form": "[Co(C₆H₅N₃)(OH)(H₂O)₄]²⁺", "spin": "singlet", "shape": "octahedral", "donors": {"ring N (like atom 1) of C₆H₅N₃": 1, "H₂O": 4, "OH": 1}, "the_ligands'_movable_protons_are_on": {"ring N (like atom 1)": 1}, "free_energy_kJ_per_mol": 0}, {"form": "[Co(C₆H₄N₃)(H₂O)₅]²⁺", "spin": "quintet", "shape": "octahedral", "donors": {"ring N (like atom 2) of C₆H₄N₃": 1, "H₂O": 5}, "free_energy_kJ_per_mol": 33}]}, "its_clusters_with_outer_waters": [{"hydrogen_bonds_given_to_the_outer_waters": 10, "hydrogen_bonds_taken_from_them": 2, "ωB97M-V_charge_on_them_e": 0.58, "B3LYP-D4_bonds_to_the_centre_Å": {"ring N (like atom 1) of C₆H₅N₃": [1.921], "OH": [1.854], "H₂O": [1.926, 1.926, 1.958, 1.967]}, "ωB97M-V_chemical_potential_less_that_with_no_outer_waters_kJ_per_mol": -63.1}], "the_first_cluster's_B3LYP-D4_atoms_Å": "Co 0.000 0.000 0.000; C 3.377 -2.361 0.233; C 4.630 -2.721 0.757; C 5.120 -1.909 1.767; C 4.396 -0.781 2.242; C 3.162 -0.424 1.725; C 2.652 -1.241 0.697; N 1.490 -1.212 -0.040; N 1.475 -2.203 -0.878; N 2.583 -2.899 -0.738; H 5.175 -3.590 0.387; H 6.089 -2.139 2.215; H 4.832 -0.178 3.042; H 2.613 0.441 2.088; O 0.054 0.111 -1.922; O -1.203 -1.551 -0.119; O -0.041 -0.132 1.921; O 1.140 1.456 0.140; O -1.563 1.178 0.068; H 2.699 -3.731 -1.358; H 0.028 1.048 -2.264; H -0.660 -0.384 -2.406; H -1.298 -2.099 0.711; H -2.112 -1.300 -0.407; H 0.273 0.690 2.386; H -0.972 -0.267 2.251; H 1.746 1.500 -0.624; H -2.307 0.802 -0.461; H -1.411 2.102 -0.267; O -1.771 -1.284 -3.344; H -1.340 -2.168 -3.236; H -1.765 -1.091 -4.295; O 0.667 3.712 1.261; H 1.457 4.271 1.202; H 0.899 2.840 0.785; O 0.141 2.618 -2.838; H -0.257 2.813 -3.699; H -0.354 3.154 -2.171; O 0.517 2.049 3.406; H 1.352 2.043 3.898; H 0.593 2.786 2.749; O -1.775 1.416 4.819; H -0.972 1.753 4.355; H -2.371 2.178 4.886; O -0.314 -3.522 -2.688; H 0.164 -2.998 -2.004; H -0.892 -4.118 -2.186; O 2.797 2.010 -2.156; H 3.047 1.218 -2.656; H 1.943 2.292 -2.549; O -2.460 -0.492 3.031; H -2.327 0.198 3.735; H -3.190 -0.171 2.480; O -3.329 -0.368 -1.304; H -2.995 -0.686 -2.175; H -4.283 -0.530 -1.282; O 2.275 -4.863 -2.663; H 2.218 -5.791 -2.388; H 1.348 -4.589 -2.831; O -1.157 3.734 -0.724; H -1.902 4.354 -0.694; H -0.544 3.980 0.014; O -1.525 -2.953 2.124; H -2.197 -3.647 2.048; H -1.948 -2.235 2.641"}], "run_times": ["a search by a learned potential (OrbMol-v2, with a cheap continuum), with single points and forces by B3LYP-D4 in C-PCM water in PySCF, 5 runs (29 to 33 atoms): 589 to 2,422 s each on 16 vCPUs (AMD EPYC).", "relaxation of the likeliest forms by B3LYP-D4 in C-PCM water, in PySCF, 8 runs (29 to 33 atoms): 845 to 4,350 s each on 16 vCPUs (AMD EPYC, Intel Xeon).", "a search by a learned potential (OrbMol-v2, with a cheap continuum and a closed-shell stand-in for the centre), with single points and forces by B3LYP-D4 in C-PCM water in PySCF, 2 runs (29 to 30 atoms): 885 to 1,714 s each on 16 vCPUs (AMD EPYC).", "a search by a learned potential (OrbMol-v2, with a cheap continuum), with single points by B3LYP-D4 in C-PCM water in PySCF (3 atoms): 18 s on 8 vCPUs (AMD EPYC).", "relaxation of the likeliest forms by B3LYP-D4 in C-PCM water, in PySCF (3 atoms): 17 s on 4 vCPUs (AMD EPYC).", "vibrations by B3LYP-D4 in C-PCM water, in PySCF (3 atoms): 5 s on 4 vCPUs (AMD EPYC).", "def2-TZVPD single points in PySCF, in four functionals in SMD water, and in ωB97M-V also in C-PCM and a vacuum (3 atoms): 11 s on 4 vCPUs (AMD EPYC).", "def2-TZVPD single points in PySCF, in four functionals in SMD water, and in ωB97M-V also in C-PCM and a vacuum, 18 runs (29 to 30 atoms): 1,101 to 2,295 s each on 8 vCPUs (AMD EPYC, Intel Xeon).", "vibrations by B3LYP-D4 in C-PCM water, in PySCF, 5 runs (29 to 30 atoms): 1,525 to 2,287 s each on 16 vCPUs (AMD EPYC, Intel Xeon).", "vibrations by B3LYP-D4 in C-PCM water, in PySCF, 2 runs (29 to 30 atoms): 736 to 1,184 s each on 32 vCPUs (AMD EPYC).", "a search of outer waters by a learned potential (OrbMol-v2, with a cheap continuum), 4 runs (65 to 66 atoms): 1,728 to 2,354 s each on 32 vCPUs (AMD EPYC).", "relaxation with outer waters by B3LYP-D4 in C-PCM water, in PySCF, 4 runs (65 to 66 atoms): 1,657 to 3,390 s each on 32 vCPUs (AMD EPYC, Intel Xeon).", "def2-TZVPD single points in PySCF, in three functionals in SMD water, 4 runs (65 to 66 atoms): 1,207 to 3,760 s each on 32 vCPUs (AMD EPYC).", "vibrations with outer waters by B3LYP-D4 in C-PCM water, in PySCF, 14 runs (65 to 66 atoms): 3,065 to 8,352 s each on 32 vCPUs (AMD EPYC, Intel Xeon).", "a search by a learned potential (OrbMol-v2, with a cheap continuum), with single points by B3LYP-D4 in C-PCM water in PySCF (29 atoms): 959 s on 16 vCPUs (AMD EPYC)."]}